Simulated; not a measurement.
{"formula": "V5O9", "space_group": "P-1", "property": "surface energy and work function", "of": {"face": "(1 0 -2)", "terminations": ["2 O, with 2 O at 0.27 Å and O at 0.53 Å beneath it as cut", "2 O, with O at 0.26 Å, 2 O at 0.50 Å and O at 0.73 Å beneath it as cut"]}, "method": {"name": "r²SCAN on a slab", "program": "dft", "known_error": "In our r²SCAN tests on four faces of Fe and Ni, work functions were 0.25 to 1.0 eV too low, and Fe's mean surface energy matched measurement; other magnets' are untested."}, "notes": ["The slab was started in the crystal's magnetic order, and no other was tried at the face.", "The surface stress is rough: in our test on one face of a metal, it went from 0.8 to 1.9 N/m with the mesh and the thickness.", "The moments are sizes, for each element's outermost atoms, however deep those lie. Each is within a sphere whose radius is about 0.4 of its atom's shortest bond, so a change in that bond at the face changes the value by that alone.", "The cut breaks 17.5 V–O (1.77 to 2.14 Å) bonds per nm², for the two new faces together.", "The slab's two sides differ, so its energy and stress are their means, and any pair of numbers is in the order of the terminations.", "The slab's atoms weren't shaken in DFT, so any distortion that orders the orbitals at the face may have been missed. In our tests with a U on six faces whose ions have a choice of orbitals, shaking lowered two surface energies, by 12 and 23%.", "The slab is bare and stoichiometric. A learned potential (PET-OMat) chose its cut and starting positions, from which r²SCAN relaxed it, with its middle held. A reconstruction may have been missed, and no other thickness was tried.", "The remaining notes are on the crystal's structure and ground state.", "Without a U, r²SCAN can turn an insulating oxide or halide with moments into a metal.", "r²SCAN can give a metal moments that are too large, or that the real one lacks, and can choose the wrong order."], "caution": "Some of these results are doubtful; see the notes after them.", "values": {"mean_surface_energy_J_per_m2": 1.02, "work_function_eV": [5.38, 4.56], "mean_tensile_surface_stress_averaged_over_directions_N_per_m": 1.5, "outer_atoms_move_out_from_slab_middle_A": [{"O": -0.04}, {"O": -0.05}], "moment_within_spheres_of_topmost_atoms_μB": [{"V": {"least": 0.76, "greatest": 1.13}}, {"V": 1.07}], "their_moment_within_spheres_in_the_crystal_μB": [{"V": 0.99}, {"V": 0.99}]}, "structure": {"cell": {"a": 5.484, "b": 6.984, "c": 8.364, "alpha": 69.44, "beta": 74.99, "gamma": 70.58}, "sites": [["V", "1a", 0, 0, 0], ["V", "1c", 0, 0.5, 0], ["V", "2i", 0.2769, 0.1786, 0.5766], ["V", "2i", 0.28, 0.677, 0.5785], ["V", "2i", 0.3424, 0.666, 0.2016], ["V", "2i", 0.3502, 0.1569, 0.205], ["O", "2i", 0.0274, 0.6863, 0.7593], ["O", "2i", 0.059, 0.705, 0.419], ["O", "2i", 0.0894, 0.6921, 0.0788], ["O", "2i", 0.2581, 0.9654, 0.1392], ["O", "2i", 0.2853, 0.9918, 0.7999], ["O", "2i", 0.312, 0.9694, 0.46], ["O", "2i", 0.375, 0.3478, 0.9779], ["O", "2i", 0.4068, 0.3507, 0.3234], ["O", "2i", 0.4197, 0.3656, 0.6337]], "relaxed_in": "r²SCAN", "starting_structure": "a measured one from the Crystallography Open Database", "slab": {"atoms": 112, "thickness_A": 11.5, "surface_cell": {"a": 6.98, "b": 13.95, "gamma": 91.6}}}, "ground_state": {"method": "r²SCAN", "program": "dft", "energy_above_hull_meV_per_atom": 0, "magnetic_order": "ferromagnetic"}, "notes_on_the_results": {"notes": ["In r²SCAN+U (U = 1 eV on V) the crystal is a metal. Here it's relaxed and cut without the U, which our slabs keep only for closed shells, or for magnets with a clear gap. The slab's d or f electrons may still have settled in other orbitals than the crystal's, which isn't checked directly.", "Another cut of this face gives 0.93 J/m²."]}, "run_times": {"this_property": ["The learned potential PET-OMat, first guess at the structure, which DFT may not use (28 atoms): 17 s on 4 vCPUs (AMD EPYC).", "The learned potential PET-OMat, screening and relaxations of candidate slabs, 4 runs: from 73 s (at most 96 atoms, 1 face) to 7.6 min (at most 96 atoms, 12 faces) on 16 vCPUs, summing to 18 min.", "r²SCAN relaxation in a fixed cell, 5 runs (spin-polarised, cell with vacuum): from 37 min (56 atoms, 42 k-points, 13 steps) to 4.5 h (112 atoms, 18 k-points, 9 steps) on 16 vCPUs, summing to 12 h.", "r²SCAN single point, 4 runs (spin-polarised, cell with vacuum): from 10 min (84 atoms, 48 k-points) to 28 min (112 atoms, 32 k-points) on 32 vCPUs (AMD EPYC), summing to 63 min.", "r²SCAN single point, 4 runs (spin-polarised): from 5.1 min (28 atoms, 816 k-points) to 15 min (28 atoms, 736 k-points) on 16 vCPUs, summing to 34 min.", "Together these used 236 vCPU-hours.", "These runs were for 5 cuts of its faces together."]}}